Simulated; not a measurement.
{"formula": "Y2ScHfN4", "space_group": "P2/m", "property": "Bader charges", "method": {"name": "r²SCAN, with Bader's analysis of the density", "program": "our DFT code", "known_error": "In our tests on over 100 crystals, our DFT code's and VASP's mean charges of an element differed by 0.01 e in the median, and by about 0.3 e at most, in perchlorates, where our DFT code's match a calculation with all the electrons."}, "notes": ["A Bader charge is not an oxidation state: in a salt it's usually smaller, and in an alloy it also counts how the atoms share the space.", "Our own script averages the atoms' charges, and gives any maximum of the density on a bond between two like atoms of a non-metal or metalloid to those atoms.", "Electrons between the atoms, as in an electride, count as an atom's unless the density has a maximum there.", "The values leave out spin–orbit coupling."], "values": {"mean_charges_e": {"Y": 1.86, "Sc": 1.85, "Hf": 2.26, "N": -1.96}, "mean_basin_volumes_Å3": {"Y": 12.7, "Sc": 9.1, "Hf": 11.2, "N": 14.4}}, "structure": {"cell": {"a": 5.725, "b": 3.308, "c": 5.772, "beta": 109.24}, "sites": [["Y", "1a", 0, 0, 0], ["Y", "1e", 0.5, 0.5, 0], ["Sc", "1f", 0, 0.5, 0.5], ["Hf", "1g", 0.5, 0, 0.5], ["N", "2m", 0.2486, 0, 0.7306], ["N", "2n", 0.2611, 0.5, 0.2714]], "relaxed_in": "r²SCAN", "starting_structure": "a calculated one from the Alexandria database"}, "ground_state": {"method": "r²SCAN", "program": "our DFT code", "energy_above_hull_meV_per_atom": 20, "magnetic_order": "none"}, "run_times": {"this_property": ["Our DFT code, r²SCAN single point with Bader charges (8 atoms, 864 k-points): 10 s on 16 vCPUs (AMD EPYC)."]}}